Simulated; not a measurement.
{"formula": "EuIr2", "space_group": "Fd-3m", "property": "magnetic ground state among collinear orders", "method": {"name": "r²SCAN", "program": "dft", "known_error": "On compounds whose moments are Eu's in our tests, it told rightly whether a magnet has a net moment or is an antiferromagnet in 40 of 65, gave a net moment to 25 of the 51 antiferromagnets, and gave moments to all 6 that have no magnetic order. Its competing phases and elements may have used one too. Put on one zero, their energies agreed within 0.13 meV per atom in nine of ten, but about one magnetic run in fifty ended in another state."}, "notes": ["The moments are spins alone, and a site's is that within a sphere whose radius is about 0.4 of its atom's shortest bond.", "The values with spin–orbit coupling rest on a further run, with no atom moved and the spins started along c. All the others leave it out.", "The polarisation is averaged over about 0.1 eV.", "Eu's filled 4f levels lie too high, and can add states of one spin at the Fermi level, so the polarisation may be far too large.", "r²SCAN puts Eu's filled 4f levels too high, which narrows the gap of a compound of divalent Eu or closes it, and its volume can be 5% too small. It also binds trivalent Eu too weakly, by about 0.6 eV for each Eu atom beyond its usual error, in our test against measurement.", "r²SCAN can give a metal moments that are too large, or that the real one lacks, and can choose the wrong order."], "caution": "Some of these results are doubtful; see the notes after them.", "structure": {"origin_choice": 2, "cell": {"a": 7.616}, "sites": [["Eu", "8a", 0.125, 0.125, 0.125], ["Ir", "16d", 0.5, 0.5, 0.5]], "relaxed_in": "r²SCAN", "starting_structure": "a calculated one from the Materials Project"}, "values": {"magnetic_order": "ferromagnetic", "kind_of_order_is_decided_in_this_method": true, "net_moment_μB_per_formula_unit": 6.17, "magnetisation_T": 1.3, "site_moments_μB": {"Eu": 6.68, "Ir": -0.37}, "spin_polarisation_at_fermi_level_percent": 75, "with_spin_orbit": {"sizes_of_spin_moments_μB": {"Eu": 6.63, "Ir": 0.32}, "net_spin_moment_μB_per_formula_unit": 6.22}, "without_it_on_the_same_k_points": {"sizes_of_spin_moments_μB": {"Eu": 6.69, "Ir": 0.36}, "net_spin_moment_μB_per_formula_unit": 6.21}, "list_of_orders": [{"order": "parallel spins", "energy_meV_per_magnetic_atom": 0}, {"order": "spins opposed in half of the Eu–Eu pairs at 3.30 Å (no moment on Ir)", "energy_meV_per_magnetic_atom": 73}, {"order": "spins opposed in 3/4 of the Eu–Eu pairs at 3.30 Å (0.1 μB on Ir)", "energy_meV_per_magnetic_atom": 73}]}, "ground_state": {"method": "r²SCAN", "program": "dft", "energy_above_hull_meV_per_atom": 0}, "notes_on_the_results": {"notes": ["By their coarse meshes of k-points, the list's energies can be several meV off.", "The opposed moments on Ir are too small to count in the order's name, and over 0.5 μB they would make it ferrimagnetic.", "This is the lowest state found from ten collinear starts. The list's distances and energies, per Eu, are from rougher runs with fewer k-points, on the structure relaxed from parallel spins. With the full k-points, and relaxed only where that promised a gain, the best other state lies 71 meV per Eu higher. The list leaves out further states, from +74 up."]}}